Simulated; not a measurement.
{"property": "formation energy and charge levels of a defect in a 2D semiconductor or insulator", "host": "monolayer PtSe₂ (1T)", "formula": "PtSe2", "defect": "an adatom of Si", "symbol": "Si_ad", "series": ["Adatoms on monolayer PtSe₂, with what is put in changing", "Monolayers with Si as an adatom, with the host changing"], "method": "Plane-wave PAW DFT in our DFT code, on a free-standing monolayer that repeats only in its plane, with no symmetry and no vibrations. r²SCAN+rVV10 made 126 rough relaxations in a cell of 36 sites at one k-point, from different sites, remade bonds, random moves and net spins, and from the lowest neutral shapes among 120 relaxations in the learned potential PET-MAD and in another. r²SCAN+rVV10 relaxed the lowest few at each charge in the main cell of 75 sites at Γ, and HSE06, which has no dispersion here, relaxed the lowest few of those, and each charge's shape at the next. r²SCAN+rVV10 also tried HSE06's lowest. rev-vdW-DF2 relaxed only r²SCAN+rVV10's lowest, or failing that HSE06's. Each of these three functionals has its own lattice, which is held. Forces were brought under 0.025 eV/Å. The charges from −2 to +2 were tried. The screened hybrid is a single point on HSE06's structure. It is r²SCAN with a share of exact exchange that follows the sheet's calculated screening, from 6% at short range to 100% at long range. Spin–orbit coupling is only in the values that name it, which are single points with any moment along the normal. Each listed charge's lowest state in the main cell was tested by our DFT code's search for lower electronic states. A charged cell is corrected to a lone defect by our own form of the dielectric-slab correction (after Komsa and others, Phys. Rev. X 4, 031044), with r²SCAN+rVV10's static polarisabilities and the far atoms' potentials.", "lab_check_and_known_error": "This kind missed its lab check for levels, sites and ionisation energies, and passed it for the type of doping. The levels were measured by tunnelling in Mo and W dichalcogenides on substrates, while these sheets are free, and are themselves uncertain by 0.1 to 0.35 eV. With spin–orbit shifts added, HSE06's one-electron levels missed 21 measured depths by 0.30 eV on average (14% of the gap, against a mark of 10%), mostly by being shallower, and ordered 87% of clearly different pairs rightly. Its charge transition levels missed 12 by 0.29 eV (15%), the screened hybrid's by 0.27 (14%), and both ordered only 55% rightly. HSE06 had the measured type of doping in 24 of 26 cases, and the site, shape or spin in 10 of 14, some of them measured on thicker crystals, and two hosts' ionisation energies missed by 3% on average. Before doubtful measurements were set aside those were 25 of 29, 10 of 15 and, for three hosts, 6%. No formation energy was checked against a measurement. In r²SCAN+rVV10, and mostly in Mo and W dichalcogenides, a cell about twice as large moved formation energies and levels by 0.02 eV on average (under 1% of the mean energy or gap), though a shallow carrier's can move by 0.2. In that functional VASP repeated 49 formation energies to 0.02 eV on average (0.7% of their mean size), and 99 levels to under 0.01 eV (0.3% of the gap). In 59 cases from across this kind, a search with three times the starts found an HSE06 state that was over 0.1 eV lower (4% of a typical gap) at 10 of 195 charges, by up to 0.85 eV, though at none in a Mo or W dichalcogenide.", "definitions": "A defect counts as named while its guests stay near their sites and no other atom leaves its own by most of a bond. Other defects of the same atoms, such as swaps, weren't searched in full. Charge transition levels are thermodynamic, between the lowest shapes and spins found at each charge, and include the weakly screened energy of charging a sheet in vacuum. Of the band gaps, only the screened hybrid's and G₀W₀'s have that energy too, so a level just beyond another method's edge (a negative depth) can be inside a free sheet's gap. The screened hybrid's depths can be a few tenths of an eV too large, as its gap is mostly wider than G₀W₀'s and lacks spin–orbit coupling. A substrate or a dielectric would narrow the gap, and make donors and acceptors shallower. A carrier spreads over the cell if its mean weight on the outer half of the atoms is over 60% of that on all. A charge that is only such a carrier isn't counted, and a method that doesn't hold a charge has no value for its levels. A defect that is positive at mid-gap acts as a donor, and one that is negative as an acceptor, while a neutral one may still be a deep trap. There two charges are given where a level lies within 0.1 eV, and a neutral defect's spread carrier counts as given up. The screening length is 2π times the in-plane polarisability. One-electron levels are Kohn–Sham eigenvalues above that method's valence band, aligned by the far atoms with no charge correction. They're among the ten bands on either side of the last filled one, less those that spread over the cell. Without spin or spin–orbit coupling each holds two electrons. HSE06's solid reservoirs have r²SCAN+rVV10's cells, which are scaled to its own minimum unless they hold layers, chains or molecules. In a limit that is rich in one of the host's elements, the monolayer sets the other's, and no further compound is considered. A method in which the monolayer is unstable against its elements has no such limits. Heights count from the bent sheet, and nearest atoms are in Å from the defect's middle, with z along the normal. Moments are Hirshfeld's. A small v is a vacancy.", "notes": ["HSE06 suits metals poorly, so its formation energies that rest on metallic Pt are less sure, though the levels don't rest on that. In HSE06, r²SCAN+rVV10 and rev-vdW-DF2 that metal has a cohesion of about 4.9, 6.1 and 5.9 eV an atom.", "In HSE06 and r²SCAN+rVV10 neutral Si_ad is metastable, since the same atoms are lower as another defect, which is described at the end. No barrier between them was calculated, and no other neutral value is of that form.", "At the charge +1 the atoms ended as another defect than HSE06's, or didn't settle, in rev-vdW-DF2, so those values are left out.", "In HSE06 the level to the charge -2 lies well inside the conduction band, and isn't listed."], "host_values": {"lattice_constants_Å": {"HSE06": [3.692], "r²SCAN+rVV10": [3.684], "rev-vdW-DF2": [3.719]}, "bonds_in_HSE06_Å": {"Pt–Se": [2.5]}, "band_gap_eV": {"HSE06": 1.98, "screened hybrid": 2.47, "r²SCAN+rVV10": 1.57, "rev-vdW-DF2": 1.3, "r²SCAN+rVV10 with spin–orbit coupling": 1.4, "G₀W₀ from r²SCAN, on HSE06's structure": 2.35}, "valence_band_from_the_vacuum_eV": {"HSE06": -6.13, "screened hybrid": -6.44, "r²SCAN+rVV10": -5.95, "rev-vdW-DF2": -5.86, "r²SCAN+rVV10 with spin–orbit coupling": -5.75}, "static_screening_length_in_r²SCAN+rVV10_Å": 45.9, "formation_energy_eV_per_formula_unit": {"HSE06": -1.55, "r²SCAN+rVV10": -1.06, "rev-vdW-DF2": -0.88}}, "formation_energy_when_neutral_eV": {"caution": "Some of these results are doubtful; see the notes after them.", "from diamond-structure Si": {"HSE06": 1.17, "r²SCAN+rVV10": 1.23, "rev-vdW-DF2": 1.12}, "notes_on_the_results": {"caution": ["The defect overlaps its images, so this value depends on the cell's size. In r²SCAN+rVV10 it moves by +0.15 eV from Γ to the zone's boundary. In HSE06 the neutral adatom has moved one of the sheet's atoms 1.5 Å off its site, so this isn't a plain adatom's value. At the charge 0 the same atoms were 0.9 eV lower as another defect, in HSE06, which isn't counted."]}}, "energy_released_as_the_free_neutral_atom_joins_the_sheet_eV": {"HSE06": 3.41, "r²SCAN+rVV10": 3.58, "rev-vdW-DF2": 3.5}, "charge_with_the_Fermi_level_at_mid_gap": {"HSE06": "0", "screened hybrid": "0", "r²SCAN+rVV10": "0"}, "charges_stable_within_the_gap": {"HSE06": [0, -1], "screened hybrid": [1, 0, -1]}, "charge_transition_levels": [{"transition": "(+2/+1)", "caution": "Some of these results are doubtful; see the notes after them.", "from_the_vacuum_eV": {"HSE06": -6.48, "screened hybrid": -6.58, "r²SCAN+rVV10": -6.56, "r²SCAN+rVV10 with spin–orbit coupling": -6.66}, "above_the_valence_band_eV": {"HSE06": -0.35, "screened hybrid": -0.14, "r²SCAN+rVV10": -0.61, "r²SCAN+rVV10 with spin–orbit coupling": -0.91}, "below_the_conduction_band_eV": {"HSE06": 2.33, "screened hybrid": 2.61, "r²SCAN+rVV10": 2.18, "r²SCAN+rVV10 with spin–orbit coupling": 2.3}, "notes_on_the_results": {"caution": ["At the charge +2 the same atoms were 0.3 eV lower as another defect, in r²SCAN+rVV10, which isn't counted. At the charge +1 the same atoms were 1.8 eV lower as another defect, in r²SCAN+rVV10's rough search, which isn't counted."]}}, {"transition": "(+1/0)", "caution": "Some of these results are doubtful; see the notes after them.", "from_the_vacuum_eV": {"HSE06": -6.2, "screened hybrid": -6.16, "r²SCAN+rVV10": -6.07, "r²SCAN+rVV10 with spin–orbit coupling": -6.0}, "above_the_valence_band_eV": {"HSE06": -0.06, "screened hybrid": 0.28, "r²SCAN+rVV10": -0.12, "r²SCAN+rVV10 with spin–orbit coupling": -0.25}, "below_the_conduction_band_eV": {"HSE06": 2.04, "screened hybrid": 2.19, "r²SCAN+rVV10": 1.69, "r²SCAN+rVV10 with spin–orbit coupling": 1.64}, "notes_on_the_results": {"caution": ["In HSE06 the neutral adatom has moved one of the sheet's atoms 1.5 Å off its site, so this isn't a plain adatom's value. At the charge +1 the same atoms were 1.8 eV lower as another defect, in r²SCAN+rVV10's rough search, which isn't counted. At the charge 0 the same atoms were 0.9 eV lower as another defect, in HSE06, which isn't counted."]}}, {"transition": "(0/-1)", "caution": "Some of these results are doubtful; see the notes after them.", "from_the_vacuum_eV": {"HSE06": -4.76, "screened hybrid": -4.77, "r²SCAN+rVV10": -4.71, "r²SCAN+rVV10 with spin–orbit coupling": -4.7}, "above_the_valence_band_eV": {"HSE06": 1.37, "screened hybrid": 1.67, "r²SCAN+rVV10": 1.24, "r²SCAN+rVV10 with spin–orbit coupling": 1.06}, "below_the_conduction_band_eV": {"HSE06": 0.61, "screened hybrid": 0.8, "r²SCAN+rVV10": 0.34, "r²SCAN+rVV10 with spin–orbit coupling": 0.34}, "notes_on_the_results": {"caution": ["In HSE06 the neutral adatom has moved one of the sheet's atoms 1.5 Å off its site, so this isn't a plain adatom's value. At the charge 0 the same atoms were 0.9 eV lower as another defect, in HSE06, which isn't counted. At the charge -1 the same atoms were 0.7 eV lower as another defect, in r²SCAN+rVV10's rough search, which isn't counted."]}}], "agreement_of_the_methods": "HSE06, r²SCAN+rVV10 and rev-vdW-DF2 agree on the sign of the formation energy from the elements, and span 0.11 eV, or 9% of the largest. HSE06, screened hybrid and r²SCAN+rVV10 agree on its charge at mid-gap. From the vacuum, the 3 functionals' (+2/+1) levels span 0.10 eV, or 5% of HSE06's gap. From the vacuum, the 3 functionals' (+1/0) levels span 0.13 eV, or 7% of HSE06's gap. From the vacuum, the 3 functionals' (0/-1) levels span 0.06 eV, or 3% of HSE06's gap.", "states": [{"charge": 2, "method": "HSE06", "net_spin_μB": 0, "structure": "One Si lies 1.34 Å beyond the sheet's outer plane of atoms, in line with a site of Pt along the normal, with 3 Se at 2.52 Å and 1 Pt at 2.62 Å.", "Bader_charges_e": ["Si +1.01"], "one_electron_levels_in_the_gap_eV": {"HSE06": ["1.40 (×2): empty, 55% on Se, 32% on Pt, 13% on Si", "1.77 (×2): empty, 62% on Se, 36% on Pt", "1.88: empty, 55% on Se, 36% on Pt, 9% on Si"], "r²SCAN+rVV10 with spin–orbit coupling": ["0.75 (×2): empty", "0.79 (×2): empty", "1.10 (×4): empty", "1.30 (×2): empty"]}, "charge_correction_eV": 3.09, "nearest_atoms": ["Si 0.00 0.00 2.74", "Se 1.90 -1.10 1.50", "Se -1.90 -1.10 1.50", "Se 0.00 2.19 1.50", "Pt 0.00 0.00 0.13"], "next_states_found": [{"higher_by_eV": {"HSE06": 0.16}, "net_spin_μB": 0, "structure": "One Se lies 0.66 Å outwards and 1.02 Å sideways from a site of Se, with 1 Si at 2.22 Å and 2 Pt at 2.53 and 2.62 Å. From it, that site's other neighbours are 1 Pt at 3.88 Å. One Si lies 0.06 Å outwards and 1.30 Å sideways from a site of Se, with 3 Se at 2.22, 2.30 and 2.70 Å and 2 Pt at 2.26 and 2.50 Å. Of the host's atoms, these have drawn apart: Pt–Se from 2.50 to 3.33 Å. The sheet bends by 0.3 Å across the cell."}]}, {"charge": 1, "method": "HSE06", "net_spin_μB": 1, "structure": "One Se lies 1.21 Å outwards and 0.90 Å sideways from a site of Se, with 1 Si at 2.18 Å and 1 Pt at 2.60 Å. From it, that site's other neighbours are 2 Pt at 3.74 and 3.89 Å. One Si lies 0.88 Å sideways from a site of Se, with 2 Se at 2.18 and 2.41 Å and 2 Pt at 2.31 and 2.37 Å. Of the host's atoms, these have drawn apart: Pt–Se from 2.50 to 3.21 Å. The sheet bends by 0.2 Å across the cell.", "largest_moments_μB": ["Se 0.33", "Pt 0.12", "Se 0.06", "Si 0.05"], "Bader_charges_e": ["Se -0.77", "Si +2.00"], "one_electron_levels_in_the_gap_eV": {"HSE06": ["0.54: down, empty, 68% on Se, 25% on Pt, 7% on Si"], "r²SCAN+rVV10 with spin–orbit coupling": ["0.15: empty"]}, "charge_correction_eV": 0.73, "nearest_atoms": ["Se 0.10 -0.87 2.64", "Si -0.10 0.87 1.35", "Pt -2.01 1.19 0.10", "Pt 1.77 1.07 -0.08", "Pt -0.10 -2.21 0.41", "Se 1.21 2.88 1.67", "Se -0.16 2.16 -1.31", "Se -1.86 -1.05 -0.94", "Se -2.13 3.35 1.31", "Se 1.64 -1.13 -1.12", "Se 1.84 -3.34 1.47", "Se -2.03 -3.29 1.53", "Pt -0.20 4.26 0.06", "Se -3.84 0.09 1.42", "Se 3.55 0.03 1.28"], "next_states_found": [{"higher_by_eV": {"HSE06": 0.29}, "net_spin_μB": 1, "structure": "One Si lies 1.11 Å beyond the sheet's outer plane of atoms, in line with a site of Pt along the normal, with 3 Se at 2.44 and 2.58 (×2) Å and 1 Pt at 2.49 Å. Of the host's atoms, these have drawn apart: Pt–Se from 2.50 to 3.17 Å."}, {"higher_by_eV": {"HSE06": 0.34}, "net_spin_μB": 1, "structure": "One Se lies 0.67 Å outwards and 0.98 Å sideways from a site of Se, with 1 Si at 2.22 Å and 2 Pt at 2.53 and 2.65 Å. From it, that site's other neighbours are 1 Pt at 3.85 Å. One Si lies 0.10 Å outwards and 1.31 Å sideways from a site of Se, with 3 Se at 2.22, 2.30 and 2.73 Å and 2 Pt at 2.26 and 2.52 Å. Of the host's atoms, these have drawn apart: Pt–Se from 2.50 to 3.31 Å. The sheet bends by 0.3 Å across the cell."}]}, {"charge": 0, "method": "HSE06", "net_spin_μB": 0, "structure": "One Se lies 1.17 Å outwards and 0.90 Å sideways from a site of Se, with 1 Si at 2.19 Å and 1 Pt at 2.56 Å. From it, that site's other neighbours are 2 Pt at 3.81 and 3.85 Å. One Si lies 0.10 Å inwards and 0.87 Å sideways from a site of Se, with 2 Se at 2.19 and 2.40 Å and 2 Pt at 2.31 Å. Of the host's atoms, these have drawn apart: Pt–Se from 2.50 to 3.31 Å. The sheet bends by 0.2 Å across the cell.", "Bader_charges_e": ["Se -0.79", "Si +2.09"], "one_electron_levels_in_the_gap_eV": {"HSE06": ["0.16: filled, 77% on Se, 19% on Pt, 5% on Si"], "r²SCAN+rVV10 with spin–orbit coupling": ["0.12 (×2): filled"]}, "nearest_atoms": ["Se 0.04 -0.87 2.60", "Si -0.04 0.87 1.28", "Pt 1.78 1.16 -0.10", "Pt -2.01 1.20 0.08", "Pt -0.12 -2.22 0.42", "Se 1.13 2.92 1.71", "Se -0.18 2.21 -1.32", "Se -1.86 -1.05 -0.94", "Se 1.59 -1.08 -1.06", "Se 1.83 -3.32 1.48", "Se -2.14 3.35 1.30", "Se -2.05 -3.31 1.54", "Pt -0.22 4.29 0.07", "Se -3.83 0.11 1.41", "Se 3.55 0.09 1.26"], "next_states_found": [{"higher_by_eV": {"HSE06": 0.78}, "net_spin_μB": 0, "structure": "One Si lies 0.94 Å beyond the sheet's outer plane of atoms, bridging two atoms, with 1 Pt at 2.34 Å and 3 Se at 2.40 and 2.71 (×2) Å. Of the host's atoms, these have drawn apart: Pt–Se from 2.50 to 3.50 Å. The sheet bends by 0.2 Å across the cell."}]}, {"charge": -1, "method": "HSE06", "net_spin_μB": 1, "structure": "One Se lies 1.19 Å outwards and 0.92 Å sideways from a site of Se, with 1 Si at 2.19 Å and 1 Pt at 2.57 Å. From it, that site's other neighbours are 2 Pt at 3.81 and 3.84 Å. One Si lies 0.08 Å inwards and 0.84 Å sideways from a site of Se, with 2 Se at 2.19 and 2.38 Å and 2 Pt at 2.30 and 2.32 Å. Of the host's atoms, these have drawn apart: Pt–Se from 2.50 to 3.39 Å. The sheet bends by 0.2 Å across the cell.", "largest_moments_μB": ["Pt 0.38", "Se 0.36"], "Bader_charges_e": ["Se -0.83", "Si +2.11"], "one_electron_levels_in_the_gap_eV": {"HSE06": ["0.21: up, filled, 69% on Se, 25% on Pt, 5% on Si", "0.26: down, filled, 70% on Se, 24% on Pt, 6% on Si"], "r²SCAN+rVV10 with spin–orbit coupling": ["0.18 (×2): filled"]}, "charge_correction_eV": 0.74, "nearest_atoms": ["Se 0.03 -0.87 2.65", "Si -0.03 0.87 1.32", "Pt 1.79 1.15 -0.06", "Pt -1.98 1.21 0.11", "Se 1.17 2.89 1.72", "Pt -0.08 -2.21 0.45", "Se -0.15 2.21 -1.28", "Se -1.81 -1.04 -0.92", "Se 1.64 -1.10 -1.03", "Se -2.10 3.35 1.34", "Se 1.88 -3.30 1.51", "Se -2.02 -3.29 1.57", "Pt -0.17 4.29 0.10", "Se 3.60 0.12 1.29", "Se -3.80 0.11 1.43"]}], "lowest_neutral_shapes_of_the_search": [{"method": "r²SCAN+rVV10, roughly, in the small cell", "above_the_lowest_eV": 0.0, "net_spin_μB": 0, "structure": "One Se lies 1.16 Å outwards and 0.87 Å sideways from a site of Se, with 1 Si at 2.19 Å and 1 Pt at 2.59 Å. From it, that site's other neighbours are 2 Pt at 3.83 Å. One Si lies 0.14 Å inwards and 0.88 Å sideways from a site of Se, with 2 Se at 2.19 and 2.42 Å and 2 Pt at 2.30 and 2.32 Å. Of the host's atoms, these have drawn apart: Pt–Se from 2.51 to 3.23 Å."}, {"method": "r²SCAN+rVV10, roughly, in the small cell", "above_the_lowest_eV": 0.76, "net_spin_μB": 0, "structure": "One Si lies 0.94 Å beyond the sheet's outer plane of atoms, with 1 Pt at 2.34 Å and 3 Se at 2.39 and 2.69 (×2) Å. Of the host's atoms, these have drawn apart: Pt–Se from 2.51 to 3.48 Å."}, {"method": "r²SCAN+rVV10, roughly, in the small cell", "above_the_lowest_eV": 0.78, "net_spin_μB": 0, "structure": "One Se lies 0.52 Å outwards and 0.93 Å sideways from a site of Se, with 1 Si at 2.26 Å and 2 Pt at 2.48 and 2.63 Å. From it, that site's other neighbours are 1 Pt at 3.63 Å. One Si lies 0.48 Å beyond the sheet's outer plane of atoms, bridging two atoms, with 2 Se at 2.26 and 2.64 Å and 2 Pt at 2.32 and 2.80 Å."}, {"method": "r²SCAN+rVV10, roughly, in the small cell", "above_the_lowest_eV": 1.08, "net_spin_μB": 2, "structure": "One Si lies 1.12 Å beyond the sheet's outer plane of atoms, with 3 Se at 2.36 and 2.62 (×2) Å and 1 Pt at 2.49 Å. Of the host's atoms, these have drawn apart: Pt–Se from 2.51 to 3.18 Å."}], "the_same_neutral_atoms_as_another_defect": {"lower_by_eV": {"HSE06": 0.92, "r²SCAN+rVV10": 0.95}, "method": "HSE06", "net_spin_μB": 0, "structure": "One Pt lies 1.65 Å along the normal from a site of Pt, with 1 Si at 2.19 Å and 3 Se at 2.46 Å. From it, that site's other neighbours are 3 Se at 3.74 (×2) and 3.75 Å. One Si lies 0.54 Å along the normal from a site of Pt, with 1 Pt at 2.19 Å and 3 Se at 2.33 Å."}, "run_times": ["r²SCAN+rVV10 single point in our DFT code (36 atoms): 16 s on 4 vCPUs (AMD EPYC).", "r²SCAN+rVV10 rough relaxations of the search, up to eight in turn, in our DFT code, 21 runs (37 atoms): 74 to 958 s each on 4 vCPUs (AMD EPYC 9755).", "relaxations with a learned potential, and not DFT (37 atoms): 9 s on one shared H100.", "relaxations with the learned potential PET-MAD, and not DFT (37 atoms): 99 s on 16 vCPUs (AMD EPYC).", "r²SCAN+rVV10 single point in our DFT code, 7 runs (75 to 76 atoms): 33 to 168 s each on 16 vCPUs (AMD EPYC, AMD EPYC 9755, Intel Xeon 6975P-C).", "r²SCAN+rVV10 relaxation in our DFT code, 14 runs (76 atoms): 103 to 320 s each on 16 vCPUs (AMD EPYC 9755, Intel Xeon 6975P-C, Intel Xeon Platinum 8124M, Intel Xeon Platinum 8375C).", "HSE06 single point in our DFT code (75 atoms): 15 s on one H200.", "HSE06 relaxation in our DFT code, 16 runs (76 atoms): 11 to 27 s each on one H100.", "r²SCAN+rVV10 search for a lower electronic state in our DFT code, 6 runs (76 atoms): 257 to 584 s each on 16 vCPUs (AMD EPYC 9755, Intel Xeon 6975P-C).", "HSE06 search for a lower electronic state in our DFT code, 6 runs (76 atoms): 25 to 47 s each on one H100.", "screened hybrid single point in our DFT code (75 atoms): 23 s on one H200.", "screened hybrid single point with a search for a lower electronic state in our DFT code, 5 runs (76 atoms): 38 to 84 s each on one H100.", "rev-vdW-DF2 single point in our DFT code (75 atoms): 21 s on 16 vCPUs (AMD EPYC).", "rev-vdW-DF2 relaxation with a search for a lower electronic state in our DFT code, 5 runs (76 atoms): 63 to 256 s each on 16 vCPUs (AMD EPYC 9755).", "r²SCAN+rVV10 spin–orbit single point in our DFT code (75 atoms): 12 s on one H100.", "r²SCAN+rVV10 spin–orbit single point with a search for a lower electronic state in our DFT code, 5 runs (76 atoms): 20 to 36 s each on one H100."]}